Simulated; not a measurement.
{"formula": "PdGe2Te4", "space_group": "R-3m", "property": "band gap", "method": {"name": "HSE06, without phonons or spin–orbit coupling, but for the values that name the coupling", "program": "dft", "known_error": "In our tests HSE06 closed several narrow gaps, of up to 0.3 eV, and an optical one of 0.75 eV. A zero can also be false where the real crystal has a lower symmetry."}, "notes": ["The calculation keeps the crystal's symmetry, so it could miss a gap that needs orbitals or charges to order, or atoms to pair."], "values": {"band_gap_eV": 0.0, "band_gap_with_spin_orbit_eV": 0.0}, "structure": {"cell": {"a": 4.035, "c": 39.553}, "sites": [["Pd", "3a", 0, 0, 0], ["Ge", "6c", 0, 0, 0.2456], ["Te", "6c", 0, 0, 0.125], ["Te", "6c", 0, 0, 0.3686]], "relaxed_in": "r²SCAN+rVV10", "starting_structure": "a guess, made by putting other elements into another crystal's structure, and relaxing or resizing it with learned potentials"}, "ground_state": {"method": "r²SCAN+rVV10", "program": "dft", "energy_above_hull_meV_per_atom": 10, "band_gap_eV": 0.0, "band_gap_with_spin_orbit_eV": 0.0, "magnetic_order": "none"}, "notes_on_the_results": {"notes": ["When HSE06 is made self-consistent with spin–orbit coupling, there is still no gap."]}, "run_times": {"this_property": ["HSE06 single point with band energies (7 atoms, 100 k-points, bands at 8 k-points): 38 s on 16 vCPUs (AMD EPYC).", "HSE06 single point (7 atoms, 100 k-points): 14 s on 16 vCPUs (AMD EPYC).", "r²SCAN+SOC single point with band energies (7 atoms, 128 k-points, with a search for the band edges over many further k-points): 19 s on 16 vCPUs (AMD EPYC).", "HSE06+SOC single point with band energies (7 atoms, 100 k-points, bands at 3 k-points): 2.1 min on 32 vCPUs (AMD EPYC).", "r²SCAN single point, 2 runs (7 atoms): 4 s (64 k-points) and 11 s (432 k-points) on 4 vCPUs (AMD EPYC).", "r²SCAN single point with band energies (7 atoms, 256 k-points, bands at 111 k-points): 16 s on 4 vCPUs (AMD EPYC).", "Together these used 90 vCPU-minutes."]}}